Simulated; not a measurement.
{"step": "N2H4* → 2 NH2*", "covered_by": "dmpd*, 2 in the cell, or 1.2 a nm²", "abbreviations": {"dmpd": "2,4-dimethylpentadienyl, C7H11"}, "face": "Ru(10-15)", "about": "Part of a network of reactions for the thermal atomic layer deposition of Ru on itself. The slab was cut from the crystal at rev-vdW-DF2's lattice (a = 2.711, c = 4.276 Å), and is 7.2 Å thick, with its lowest 50% of atoms held. It has narrow (0001) terraces, between steps of both close-packed sorts. In rev-vdW-DF2's tests of this slab with Cl, CO and an adatom, a finer k-mesh than the energies' moved an energy of adsorption by up to 0.01 eV (0.6%), a wider cell (where the site was the same) by 0.01 eV (0.6%), and more held layers by 0.13 eV (7.0%), where the percentages are of those energies' mean size.", "method": "Plane-wave PAW DFT in our DFT code. rev-vdW-DF2 made the structures and vibrations, from starts that learned potentials proposed, and r²SCAN+rVV10, optB88-vdW and RPBE are single points on those structures. optB88-vdW is close kin to rev-vdW-DF2, so their agreement shows little. RPBE has no dispersion, so it binds large fragments too weakly, to the slab and to each other. A star marks what is adsorbed. Energies are electronic, with no zero-point energy unless they say so. PET-MAD ran with D3 dispersion. The slab is Ru100, with its lowest 50 atoms held, in a cell of 1.69 nm² by 25 Å, with a dipole correction. Its k-mesh is 2×2 shifted for structures and 2×2 shifted for energies, which are extrapolated from a Gaussian smearing of 0.2 eV. Each energy had a search for lower electronic states. rev-vdW-DF2's also tested for a magnet, and the other methods have spin only where it found one. In a bond or a structure the slab's atoms are marked (s) and the layer's (l), and z is from the slab's highest atom under the layer alone. Atoms count as bonded within 1.22 times the sum of their covalent radii plus 0.1 Å, and hollows of different stacking aren't told apart. Wavenumbers are with the slab held still, so by the reduced mass the stretch of a bond to one of its atoms is too low, by up to about half where that atom is much the lighter. The layer is held still too, so the stretch of a heavy atom's bond to one of its light atoms can be several times too low. The layer's copies are spectators, and whatever the equation names is added to them. Every structure has that same count, which stay whole on the slab but are arranged anew, and its energy is taken against the layer alone, as its own search arranged it, which needn't be the lowest way. What is added can squeeze the spectators into the rest of a small cell, which can cost more than on a wide face at this coverage. Only a metal atom that is added, bare or in a complex, may bond to spectators, and not if one of its ligands is their like. Any other bond to one counts as another species, and so as another step. Whether such a layer would form, or last at a process's temperature, isn't tested here. Each reactant and product is at its lowest found, in a cell of its own with the whole layer.", "the_layer_alone_in_rev-vdW-DF2": {"copies_by_their_bonds": {"C to 1 Ru (×3); C to 2 Ru (×2)": 1, "C to 1 Ru (×2); C to 2 Ru (×3)": 1}}, "search": "The learned potential PET-MAD began 18 scans and 40 guesses with the bonds half made, tried tops in 64 further arrangements of the spectators, and refined the lowest. DFT tried 3 of its lowest paths, and a lower one may exist. Moves between sites, of the spectators too, are taken to be faster than the step.", "known_errors": ["Against 15 barriers of small molecules on Ru, Rh, Ir and NiAl, derived from measurements (three are those of functionals that match molecular beams, one of them RPBE), the mean absolute error was 0.41 eV (46% of the mean size) in rev-vdW-DF2, 0.50 (55%) in r²SCAN+rVV10, 0.35 (39%) in optB88-vdW and 0.16 (18%) in RPBE. On average rev-vdW-DF2 put the 7 from the gas 0.56 eV (77%) too low, the 5 splittings on the surface 0.29 eV (31%) too low and the 3 recombinations 0.28 eV (22%) too high. In rev-vdW-DF2, 29 differences between them of over 0.2 eV (0.87 on average) were 58% off, and 86% had the right sign. So rev-vdW-DF2 missed our pass mark (0.2 eV and 25%, with differences under 50% off and 85% right in sign). RPBE met it. Trends between faces are barely tested. No measured case had a halogen, a precursor or a large ligand, or was on Mo or a silicide.", "That check is of clean faces. Among spectators only two values were checked, water's binding among O on Ru and CO's barrier to burning among O on Rh (with 0.44 of a layer, against the measured 0.5), and the mean absolute error was 0.18 eV (20% of the mean size) in rev-vdW-DF2, 0.33 (37%) in r²SCAN+rVV10, 0.18 (21%) in optB88-vdW and 0.27 (30%) in RPBE. These are too few for a pass.", "A lower arrangement may exist. A fragment that is no step's reactant has seldom had such a start.", "Of 161 random states and tops on covered faces, a search twice as long from another seed found one lower by over 0.1 eV for 29 (18%), by 1.12 eV at most, and only a higher one for 25. It found one for 1 of the 2 that had none.", "In 14 random cases with no spin in the narrower cells, VASP's r²SCAN+rVV10 gave the saddles' heights over their two ends within 0.008 eV of this program's on average (1.0% of their mean size), and 0.04 eV at worst."], "outcome": "The top is a saddle that was converged on DFT's forces, with a negative curvature along its mode. DFT relaxations from its two sides gave the structures before and after it. Those could stop at 0.05 eV/Å, so either may be a shelf and no true minimum.", "top_above_the_reactants_eV": {"covered": {"rev-vdW-DF2": 0.4, "r²SCAN+rVV10": 0.48, "optB88-vdW": 0.35, "RPBE": 0.42, "range": "0.13 eV, 32% of their mean size (0.13 eV without RPBE)"}, "clean": {"rev-vdW-DF2": 0.3, "r²SCAN+rVV10": 0.39, "optB88-vdW": 0.26, "RPBE": 0.27}}, "top_above_the_free_molecule_eV": {"covered": {"rev-vdW-DF2": -1.25, "r²SCAN+rVV10": -1.28, "optB88-vdW": -1.35, "RPBE": -0.4, "range": "0.95 eV, 89% of their mean size (0.10 eV without RPBE)", "signs": "agree"}, "clean": {"rev-vdW-DF2": -1.74, "r²SCAN+rVV10": -1.85, "optB88-vdW": -1.74, "RPBE": -0.92}}, "top_above_the_products_eV": {"covered": {"rev-vdW-DF2": 2.82, "r²SCAN+rVV10": 3.07, "optB88-vdW": 2.79, "RPBE": 2.94, "range": "0.28 eV, 10% of their mean size (0.28 eV without RPBE)"}, "clean": {"rev-vdW-DF2": 2.72, "r²SCAN+rVV10": 2.93, "optB88-vdW": 2.72, "RPBE": 2.76}}, "reaction_energy_eV": {"covered": {"rev-vdW-DF2": -2.43, "r²SCAN+rVV10": -2.59, "optB88-vdW": -2.44, "RPBE": -2.52, "range": "0.16 eV, 6% of their mean size (0.16 eV without RPBE)", "signs": "agree"}, "clean": {"rev-vdW-DF2": -2.42, "r²SCAN+rVV10": -2.54, "optB88-vdW": -2.46, "RPBE": -2.49}}, "rise_of_the_top_from_the_clean_face_eV": {"rev-vdW-DF2": 0.49, "r²SCAN+rVV10": 0.57, "optB88-vdW": 0.39, "RPBE": 0.51, "range": "0.18 eV, 37% of their mean size (0.18 eV without RPBE)", "signs": "agree"}, "rates": {"about": "By transition-state theory, at kT/h over the highest in free energy of the top and the two sides, with no tunnelling, diffusion or count of equivalent paths. Where two fragments meet, a constant is per site, and is to be multiplied by both coverages. The adsorbate's atoms vibrate harmonically on a rigid slab, with imaginary modes and those under 50 cm⁻¹ raised to that, which understates the entropy of what is loosely bound. They leave out the layer's own vibrations and the entropy of its arrangements.", "°C": [200, 300, 400], "forward": {"rev-vdW-DF2_zero_point_change_to_the_top_eV": -0.12, "rev-vdW-DF2_prefactor_over_the_top_at_300_°C_per_s": "2.1e+13", "log10_rate_constant_per_s": {"rev-vdW-DF2": [10.3, 10.9, 11.3], "r²SCAN+rVV10": [9.4, 10.1, 10.7], "optB88-vdW": [10.7, 11.3, 11.7], "RPBE": [10.0, 10.7, 11.2], "range": [1.3, 1.2, 1.0], "range_without_RPBE": [1.3, 1.2, 1.0]}}, "backward": {"rev-vdW-DF2_zero_point_change_to_the_top_eV": -0.02, "rev-vdW-DF2_prefactor_over_the_top_at_300_°C_per_s": "1.1e+13", "log10_rate_constant_per_s": {"rev-vdW-DF2": [-16.9, -11.6, -8.0], "r²SCAN+rVV10": [-19.5, -13.8, -9.8], "optB88-vdW": [-16.5, -11.4, -7.7], "RPBE": [-18.1, -12.7, -8.8], "range": [3.0, 2.4, 2.1], "range_without_RPBE": [3.0, 2.4, 2.1]}}, "from_the_gas": {"about": "Of an ideal gas that is trapped at every collision, and then either leaves or takes this step, on 15 sites a nm². It assumes a free way to where the path begins, which may be a ready hole in the layer, so the real chance may be orders of magnitude lower.", "collisions_per_site_and_s_at_10_Pa": [14000.0, 13000.0, 12000.0], "log10_chance_per_collision_if_the_way_in_is_free": {"rev-vdW-DF2": [0.0, 0.0, 0.0], "r²SCAN+rVV10": [0.0, 0.0, 0.0], "optB88-vdW": [0.0, 0.0, 0.0], "RPBE": [0.0, -0.2, -0.4], "range": [0.0, 0.2, 0.4], "range_without_RPBE": [0.0, 0.0, 0.0]}}}, "in_rev-vdW-DF2": {"apart": {"N2H4*": "N to 1 Ru (×2)", "NH2*": "N to 2 Ru"}, "along_the_path": {"before": {"eV_against_the_top_on_the_structures_mesh": -0.39, "parting_N1–N4_Å": 1.47, "bonded": "N to 1 Ru (×2)"}, "top": {"eV_against_the_top_on_the_structures_mesh": 0.0, "parting_N1–N4_Å": 1.86, "bonded": "N to 1 Ru (×2)"}, "after": {"eV_against_the_top_on_the_structures_mesh": -1.78, "parting_N1–N4_Å": 3.09, "bonded": "N to 2 Ru; N to 1 Ru"}}, "at_the_top": {"bonds_to_the_slab_Å": {"N1–Ru(s)": [2.04], "N4–Ru(s)": [2.04]}, "own_bonds_Å": {"N1–H2": 1.03, "N1–H3": 1.03, "N4–H5": 1.03, "N4–H6": 1.03}, "bader_charge_e": -0.1, "bader_charges_e": {"N1": -0.8, "H2": 0.39, "H3": 0.36, "N4": -0.8, "H5": 0.39, "H6": 0.36}, "work_function_eV": {"the_layer_alone": 4.01, "with_it": 3.62}, "wavenumbers_cm-1": "462i 73 81 183 388 427 519 522 790 824 862 885 1409 1435 3268 3282 3400 3402", "to_the_nearest_spectators_Å": ["H5–H(l) 2.23", "H3–H(l) 2.27"], "structure_Å": "N1 0.00 0.00 1.57; H2 -0.78 -0.68 1.54; H3 0.45 -0.01 2.49; N4 -0.90 1.63 1.56; H5 -1.88 1.31 1.51; H6 -0.70 2.02 2.49; Ru(s) 1.07 0.16 -0.16; Ru(s) -0.19 2.45 -0.16; H(l) -3.97 0.95 2.19; H(l) 1.54 -2.00 2.41"}}, "notes": ["Some of the clean face's values are from a cell of another width."], "doubts": ["The barrier to getting through the layer from the gas has no estimate here, and may be what limits this step."], "run_times": ["a search for a fragment's layers with the learned potential PET-MAD (190 atoms): 2,740 s on 16 vCPUs (AMD EPYC).", "anneals by molecular dynamics, and relaxations with a learned potential, and not DFT (136 atoms): 121 s on one shared H100.", "relaxations with a learned potential, and not DFT (136 atoms): 2 s on one shared H100.", "rev-vdW-DF2 relaxation of a slab in our DFT code, 4 runs (136 atoms): 371 to 714 s each on 16 vCPUs (AMD EPYC).", "rev-vdW-DF2 single point on a slab in our DFT code, with a search for lower electronic states, 3 runs (136 to 142 atoms): 202 to 995 s each on 16 vCPUs (AMD EPYC, Intel Xeon).", "a search for a fragment's poses with the learned potential PET-MAD (106 atoms): 258 s on 16 vCPUs (AMD EPYC).", "a search for a step's saddles with the learned potential PET-MAD, 2 runs (106 to 142 atoms): 1,205 to 2,135 s each on 16 vCPUs (AMD EPYC, Intel Xeon).", "a search for a fragment's poses among spectators with the learned potential PET-MAD (142 atoms): 464 s on 16 vCPUs (AMD EPYC).", "rev-vdW-DF2 search for a saddle and its ends in our DFT code, with the learned potential PET-MAD choosing the steps (142 atoms): 3,988 s on 16 vCPUs (Intel Xeon).", "r²SCAN+rVV10 single point on a slab in our DFT code, with a search for lower electronic states, 2 runs (136 to 142 atoms): 408 to 443 s each on 16 vCPUs (AMD EPYC, Intel Xeon).", "optB88-vdW single point on a slab in our DFT code, with a search for lower electronic states, 2 runs (136 to 142 atoms): 75 to 213 s each on 16 vCPUs (AMD EPYC, Intel Xeon).", "RPBE single point on a slab in our DFT code, with a search for lower electronic states, 2 runs (136 to 142 atoms): 54 to 82 s each on 16 vCPUs (AMD EPYC).", "rev-vdW-DF2 force constants of an adsorbate by finite differences in our DFT code (142 atoms): 1,898 s on 16 vCPUs (Intel Xeon)."]}